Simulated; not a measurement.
{"formula": "Sc3Ti", "space_group": "P6_3/mmc", "property": "magnetic ground state among collinear orders", "method": {"name": "r²SCAN", "program": "dft", "known_error": "On metals with no moment on V to Ni or in an f shell in our tests, it told rightly whether a magnet has a net moment or is an antiferromagnet in 4 of 7, gave moments to 7 of 18 that have no magnetic order, and made weak magnets' moments several times too large. Its competing phases and elements may have used any of our builds. Put on one zero, their energies agreed within 0.13 meV per atom in nine of ten, but about one magnetic run in fifty ended in another state."}, "notes": ["The moments are spins alone, and a site's is that within a sphere whose radius is about 0.4 of its atom's shortest bond.", "r²SCAN can give a metal moments that are too large, or that the real one lacks, and can choose the wrong order."], "caution": "Some of these results are doubtful; see the notes after them.", "structure": {"cell": {"a": 6.456, "c": 5.087}, "sites": [["Sc", "6h", 0.8292, 0.6584, 0.25], ["Ti", "2c", "1/3", "2/3", 0.25]], "relaxed_in": "r²SCAN", "starting_structure": "a calculated one from the Open Quantum Materials Database"}, "values": {"magnetic_order": "antiferromagnetic", "kind_of_order_is_decided_in_this_method": true, "net_moment_μB_per_formula_unit": 0.0, "site_moments_μB": {"Sc": [0.08, -0.08], "Ti": [1.39, -1.39]}, "list_of_orders": [{"order": "the ground state's order (spins opposed in all of the Ti–Ti pairs at 4.50 Å and none at 6.42 Å)", "energy_meV_per_magnetic_atom": -33}, {"order": "spins opposed in 2/3 of the Ti–Ti pairs at 4.50 Å and 2/3 at 6.42 Å", "energy_meV_per_magnetic_atom": -31}, {"order": "spins opposed in 1/3 of the Ti–Ti pairs at 4.50 Å and 2/3 at 6.42 Å", "energy_meV_per_magnetic_atom": -28}, {"order": "parallel spins (1.1 μB on Ti)", "energy_meV_per_magnetic_atom": 0}]}, "ground_state": {"method": "r²SCAN", "program": "dft", "energy_above_hull_meV_per_atom": 80}, "notes_on_the_results": {"notes": ["By their coarse meshes of k-points, the list's energies can be several meV off.", "Spins are opposed in all of the Ti–Ti pairs at 4.51 Å and in none at 5.09 Å. The spins form alternating (001) layers, 2.5 Å apart.", "This is the lowest state found from seven collinear starts. The list's distances and energies, per Ti, are from rougher runs with fewer k-points, on the structure relaxed from parallel spins. With the two compared states relaxed and with the full k-points, this state lies 41 meV per Ti below parallel spins. The list leaves out further states, from +22 up."]}}